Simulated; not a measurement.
{"formula": "YCu2InO4", "space_group": "P-3m1", "property": "refractive index and optical absorption", "method": {"name": "r²SCAN by independent particles, moved to HSE06's gap, without excitons, local fields, phonons or spin–orbit coupling", "program": "dft", "known_error": "In our tests on 54 crystals with direct gaps over 1.2 eV, it missed the refractive index measured below the gap by 3% on average, while Abbe numbers were about a quarter too high, and absorption near the edge was often only half the measured."}, "notes": ["The onsets share the error of HSE06's gap. In our tests on 80 compounds of Cu or Ag, HSE06 missed the measured gap by 0.35 eV on average, and was usually too narrow.", "The remaining notes are on the crystal's structure and ground state.", "r²SCAN binds monovalent Cu in oxides too weakly against divalent Cu and the metal, by about 0.1 eV for each Cu atom in our test against measurement. So it makes Cu₂O unstable against CuO and Cu, though the real one is stable.", "r²SCAN puts Cu's and Ag's filled d levels too high, so such a compound's gap is typically 0.8 to 1.5 eV too narrow, and can close."], "caution": "Some of these results are doubtful; see the notes after them.", "values": {"refractive_index_at_long_wavelengths": 2.05, "electronic_permittivity": 4.21, "refractive_index_at_589_nm": 2.12, "refractive_index_at_589_nm_by_polarisation": {"across c": 2.18, "along c": 2.0}, "birefringence_at_long_wavelengths": 0.142, "birefringence_at_589_nm": 0.179, "abbe_number": null, "onset_of_direct_absorption_at_1_per_μm_eV": 3.07, "onset_above_band_gap_eV": 1.17, "onset_of_direct_absorption_at_10_per_μm_eV": 4.67, "direct_absorption_at_589_nm_per_μm": 0, "efficiency_of_an_ideal_solar_cell_0.5_μm_thick_by_direct_absorption_percent": 3.2}, "structure": {"cell": {"a": 3.428, "c": 11.42}, "sites": [["Y", "1a", 0, 0, 0], ["Cu", "2d", "1/3", "2/3", 0.2528], ["In", "1b", 0, 0, 0.5], ["O", "2d", "1/3", "2/3", 0.0942], ["O", "2d", "1/3", "2/3", 0.4124]], "relaxed_in": "r²SCAN", "starting_structure": "a calculated one from the Open Quantum Materials Database"}, "ground_state": {"method": "r²SCAN", "program": "dft", "energy_above_hull_meV_per_atom": 40, "magnetic_order": "none"}, "notes_on_the_results": {"notes": ["Every transition is moved up by 1.48 eV, which makes the least direct gap 2.78 eV, as in HSE06. The band gap in HSE06 is 1.91 eV, and without phonons nothing is absorbed between the two.", "The transition across r²SCAN's least direct gap, at Γ, is weak: its Kane energy 2|p|²/m is 0.22 eV, as a mean over polarisations (0.33 across c and 0.00 along c). That is summed over the 2 transitions within about 0.03 eV of the lowest. The first transition at that point whose mean Kane energy is 1 eV or more lies 2.33 eV higher.", "Some polarisation reaches 1 per μm at 2.80 eV, and at 3.75 eV all of them do, a spread of 0.95 eV. By axis, it is first reached at 2.80 eV across c and 3.75 eV along c. In between, the strongest absorption falls back to 1.1 per μm, at 3.00 eV.", "Up to 10 eV, the mean ε₂, smoothed, has peaks of 0.29 at 3.3 eV and 9.0 at 5.4 eV.", "The mean index rises by 0.0643 from 656 to 486 nm, for an Abbe number of 17.5, which doesn't count, since with phonons the crystal would absorb some of that light across its indirect gap.", "Sunlight (AM1.5G) offers 16.8 mA/cm² above the band gap of 1.91 eV, of which a film 500 nm thick on a mirror, with no reflection at its front, absorbs 2.2 by direct transitions. With only the radiative loss of a perfect absorber with that gap, a film's efficiency would be 3.2%. With so indirect a gap a real film also absorbs with a phonon's help, as silicon does, and could be far more efficient. That is as uncertain as the absorption near the edge.", "The shift exceeds the gap that it corrects, so the strength of the absorption near the edge is uncertain."]}, "run_times": {"this_property": ["HSE06 single point with band energies (8 atoms, 144 k-points, bands at 4 k-points): 19 s on 16 vCPUs (AMD EPYC).", "r²SCAN single point with independent-particle optics, 2 runs (8 atoms, 300 k-points): 14 s (1 k-point for the optics, 17 empty bands) and 4.0 min (31 empty bands) on 4 vCPUs (AMD EPYC).", "Together these used 22 vCPU-minutes."]}}